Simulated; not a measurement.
{"formula": "La3ZnAlS7", "space_group": "P6_3", "property": "refractive index and optical absorption", "method": {"name": "r²SCAN by independent particles, moved to HSE06's gap, without excitons, local fields, phonons or spin–orbit coupling", "program": "dft", "known_error": "In our tests on 54 crystals with direct gaps over 1.2 eV, it missed the refractive index measured below the gap by 3% on average, while Abbe numbers were about a quarter too high, and absorption near the edge was often only half the measured."}, "notes": ["r²SCAN misplaces the f levels of La, so the transitions from or to them are unreliable.", "The onsets share the error of HSE06's gap. In our tests on 150 semiconductors to which it gave 1 to 4 eV, HSE06 missed the measured gap by 0.3 eV on average, and was up to about 1 eV too narrow in ionic ones.", "Coordinates of k are in the reciprocal axes of the conventional cell.", "The remaining notes are on the crystal's structure and ground state.", "A crystal with this formula and space group has been made, but this one began from another, predicted structure, and needn't have the same arrangement of atoms.", "The gap in r²SCAN is typically 20 to 30% too narrow, by our tests."], "values": {"refractive_index_at_long_wavelengths": 2.44, "electronic_permittivity": 5.96, "refractive_index_at_589_nm": 2.57, "refractive_index_at_589_nm_by_polarisation": {"across c": 2.6, "along c": 2.49}, "birefringence_at_long_wavelengths": 0.095, "birefringence_at_589_nm": 0.11, "abbe_number": 15, "onset_of_direct_absorption_at_1_per_μm_eV": 3.61, "onset_above_band_gap_eV": 0.29, "onset_of_direct_absorption_at_10_per_μm_eV": 4.05, "direct_absorption_at_589_nm_per_μm": 0, "efficiency_of_an_ideal_solar_cell_0.5_μm_thick_by_direct_absorption_percent": 0.7}, "structure": {"cell": {"a": 10.273, "c": 6.124}, "sites": [["La", "6c", 0.1381, 0.3753, 0], ["Zn", "2a", 0, 0, 0.0659], ["Al", "2b", "1/3", "2/3", 0.419], ["S", "2b", "1/3", "2/3", 0.7825], ["S", "6c", 0.0931, 0.2487, 0.5348], ["S", "6c", 0.1036, 0.5829, 0.2726]], "relaxed_in": "r²SCAN", "starting_structure": "a calculated one from the Alexandria database"}, "ground_state": {"method": "r²SCAN", "program": "dft", "energy_above_hull_meV_per_atom": 7, "magnetic_order": "none"}, "notes_on_the_results": {"notes": ["Every transition is moved up by 0.59 eV, which makes the least direct gap 3.53 eV, as in HSE06. The band gap in HSE06 is 3.32 eV, and without phonons nothing is absorbed between the two.", "The transition across r²SCAN's least direct gap, at a point near k = (0, 0, 0.19), is forbidden or nearly so: its Kane energy 2|p|²/m is under 0.01 eV. The first transition at that point whose mean Kane energy is 1 eV or more lies 1.03 eV higher.", "Some polarisation reaches 1 per μm at 3.60 eV, and at 3.72 eV all of them do, a spread of 0.12 eV. By axis, it is first reached at 3.60 eV across c and 3.72 eV along c. In between, the strongest absorption falls back to 1.9 per μm, at 3.72 eV.", "Up to 11 eV, the mean ε₂, smoothed by 0.1 eV, has a peak of 9.6 at 6.9 eV."]}, "run_times": {"this_property": ["HSE06 single point with band energies (24 atoms, 36 k-points, bands at 6 k-points): 44 s on 32 vCPUs (AMD EPYC).", "r²SCAN single point with independent-particle optics (24 atoms, 45 k-points, 266 bands, k·p interpolation between the k-points): 2.6 min on 4 vCPUs (AMD EPYC).", "r²SCAN single point with independent-particle optics (24 atoms, 45 k-points, 1 k-point for the optics, 119 empty bands): 59 s on 4 vCPUs (AMD EPYC).", "Together these used 38 vCPU-minutes."]}}